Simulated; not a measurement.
{"series": "Capture at the levels of Os_Ga in zinc-blende GaAs", "what_changes": "the charge", "about": "These values are gathered from the members' own records, and the series may have further members that aren't given here. A pair of members is compared in the methods that have both. The methods disagree on it if two put it in opposite orders, each by more than any stated margin, and it's otherwise too close to tell if one is within that margin. Signs are counted likewise. A percentage is null where the mean size is within the margin. Agreement between methods doesn't show that they're right.", "quantities": [{"quantity": "the level above the valence band, in eV", "methods_and_checks": ["DFT, in supercells of 120 to 224 sites, with the screened hybrid HSE06, r²SCAN with 1/ε∞ of exact exchange (DD-r²SCAN), the middle-range hybrid HISS and plain r²SCAN. Each has its own band edges and its own curves, along the line between the two charges' minima. A small v is a vacancy. HSE06's levels passed their lab check, missing 55 measured ones, mostly in Si, Ge and GaN, by 0.13 eV on average (10% of the gap), while HISS's and r²SCAN's failed it. HSE06's differences within a host missed by 0.14 eV, nearly their own mean size, its only three in oxides were about 0.4 eV too shallow, and no gate oxide or silicon nitride was checked."], "members": [{"member": "(+1/0)", "DD-r²SCAN": 0.76, "HISS": 0.82, "r²SCAN": 0.6}, {"member": "(0/-1)", "note": "Its own record has further notes. It's outside the gap in r²SCAN.", "HSE06": 1.22, "DD-r²SCAN": 1.23, "HISS": 1.32, "r²SCAN": 1.06}]}, {"quantity": "the mean of the two charges' relaxation energies, in eV", "methods_and_checks": ["DFT, in supercells of 120 to 224 sites, with the screened hybrid HSE06, r²SCAN with 1/ε∞ of exact exchange (DD-r²SCAN), the middle-range hybrid HISS and plain r²SCAN. Each has its own band edges and its own curves, along the line between the two charges' minima. A small v is a vacancy. These missed their lab check: 20 in HSE06, mostly in GaN, were too large by 0.17 eV on average (53% of their mean), as an offset and not a factor, though changes within a host were good to 28%."], "members": [{"member": "(+1/0)"}, {"member": "(0/-1)", "note": "Its own record has further notes."}]}, {"quantity": "the classical barrier to capturing an electron, in eV, where the level is in the gap and the curves give one under 2.5", "methods_and_checks": ["DFT, in supercells of 120 to 224 sites, with the screened hybrid HSE06, r²SCAN with 1/ε∞ of exact exchange (DD-r²SCAN), the middle-range hybrid HISS and plain r²SCAN. Each has its own band edges and its own curves, along the line between the two charges' minima. A small v is a vacancy. These missed their lab check: half of 16 in HSE06 were 0.12 to 2.3 eV where the measured activation energy is under 0.09, so a high one doesn't show that the real capture is slow."], "members": [{"member": "(+1/0)", "note": "HSE06's, DD-r²SCAN's, HISS's and r²SCAN's rest on an extended curve."}, {"member": "(0/-1)", "note": "Its own record has further notes. HISS's rests on an extended curve.", "HSE06": 0.0, "DD-r²SCAN": 0.0, "HISS": 0.08}]}, {"quantity": "the classical barrier to capturing a hole, in eV, where the level is in the gap and the curves give one under 2.5", "methods_and_checks": ["DFT, in supercells of 120 to 224 sites, with the screened hybrid HSE06, r²SCAN with 1/ε∞ of exact exchange (DD-r²SCAN), the middle-range hybrid HISS and plain r²SCAN. Each has its own band edges and its own curves, along the line between the two charges' minima. A small v is a vacancy. These missed their lab check: half of 16 in HSE06 were 0.12 to 2.3 eV where the measured activation energy is under 0.09, so a high one doesn't show that the real capture is slow."], "members": [{"member": "(+1/0)"}, {"member": "(0/-1)", "note": "Its own record has further notes. HSE06's, DD-r²SCAN's and HISS's rest on an extended curve."}]}]}